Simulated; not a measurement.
{"formula": "BaCaPdO3", "space_group": "C2/m", "property": "effective masses", "method": {"name": "r²SCAN without spin–orbit coupling or phonons, as the bare bands' conductivity masses, averaged over each edge's carriers at 300 K", "program": "The DFT code and BoltzTraP2 26.3.1"}, "notes": ["A carrier's mass is the harmonic mean over directions.", "The distance to the next band is the least at one k-point, among the states within 0.1 eV of the edge.", "Values are capped at 50 mₑ. A heavier mass is only rough, and the interpolation's noise can make it far too light.", "Coordinates of k are in the reciprocal axes of the conventional cell."], "caution": "Some of these results are doubtful; see the notes after them.", "structure": {"cell": {"a": 13.2, "b": 3.978, "c": 7.231, "beta": 105.56}, "sites": [["Ba", "4i", 0.1445, 0, 0.0769], ["Ca", "4i", 0.1488, 0, 0.5691], ["Pd", "4i", 0.4978, 0, 0.7292], ["O", "4i", 0, 0, 0.2966], ["O", "4i", 0.3356, 0, 0.6475], ["O", "4i", 0.3425, 0, 0.1942]], "relaxed_in": "r²SCAN", "starting_structure": "a calculated one from the Alexandria database"}, "values": {"electron_mass_mₑ": 0.51, "electron_masses_by_direction_mₑ": {"along b": 0.18, "at 4° from a": 7.8, "at 4° from the normal to the ab plane": 14}, "electron_density_of_states_mass_mₑ": 2.2, "effective_density_of_conduction_states_at_300_K_per_cm3": 8.2e+19, "conduction_bottom_at": "Γ", "distance_to_the_next_conduction_band_eV": 0.13, "hole_mass_mₑ": 1.7, "hole_masses_by_direction_mₑ": {"along b": 0.57, "along c": 40, "normal to the bc plane": "over 50"}, "hole_density_of_states_mass_mₑ": 8.1, "effective_density_of_valence_states_at_300_K_per_cm3": 5.8e+20, "valence_top_at": "zone-boundary point k = (0.5, 0.5, 0)", "distance_to_the_next_valence_band_eV": 0.02}, "ground_state": {"method": "r²SCAN", "program": "dft", "energy_above_hull_meV_per_atom": 50, "magnetic_order": "none"}, "notes_on_the_results": {"notes": ["Holes, whose edge lies at the zone-boundary point k = (0.5, 0.5, 0): 0.57 mₑ along b, 39.6 along c and 360 normal to the bc plane, with a harmonic mean of 1.68. Their density-of-states mass, with all bands and valleys, is 8.12 mₑ. At the edge's own wavevector, the next band lies 0.05 eV lower. Among the states within 0.1 eV of the edge, that vertical distance falls to about 0.02 eV.", "The gap of these bands, 0.70 eV, is well under HSE06's with spin–orbit coupling, 2.10, so a light band's mass is probably too light.", "The remaining notes are on the crystal's structure and ground state.", "In our tests on compounds of Rh, Ir, Pd, Pt or Au with oxygen or a halogen, so narrow a gap in r²SCAN was typically 45 to 65% narrower than HSE06's, which may itself be too wide."], "on_the_method": {"known_error": "These bands' gap is far from HSE06's, which our tests don't cover, and a light band's mass can then be off by a factor of two or more."}}, "run_times": {"this_property": ["r²SCAN single point with band energies, 5 runs (12 atoms, 128 k-points): from 9 s (bands at 86 k-points) to 14 s (bands at 320 k-points) on 16 vCPUs (AMD EPYC), summing to 58 s.", "r²SCAN single point with band energies (12 atoms, 128 k-points, bands at 1 k-point): 15 s on 4 vCPUs (AMD EPYC).", "BoltzTraP2, band interpolation and Boltzmann transport (12 atoms, 6 bands, 589 irreducible k-points): 7 s on 4 vCPUs (AMD EPYC).", "Together these used 17 vCPU-minutes."]}}